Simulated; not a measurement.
{"formula": "Sr2PtAlO6", "space_group": "R-3m", "property": "magnetic ground state among collinear orders", "method": {"name": "r²SCAN", "program": "dft", "known_error": "On oxides and halides that come out as metals without a U in our tests, it told rightly whether a magnet has a net moment or is an antiferromagnet in 25 of 44, and gave moments to 32 of 38 that have no magnetic order. Its competing phases and elements may have used any of our builds. Put on one zero, their energies agreed within 0.13 meV per atom in nine of ten, but about one magnetic run in fifty ended in another state."}, "notes": ["The moments are spins alone, and a site's is that within a sphere whose radius is about 0.4 of its atom's shortest bond.", "A label such as O2 counts that element's sites, in the structure's order.", "The values with spin–orbit coupling rest on a further run, with no atom moved and the spins started along c. All the others leave it out.", "Without a U, r²SCAN can turn an insulating oxide or halide with moments into a metal.", "r²SCAN can give a metal moments that are too large, or that the real one lacks, and can choose the wrong order."], "caution": "Some of these results are doubtful; see the notes after them.", "values": {"magnetic_order": "ferromagnetic", "kind_of_order_is_decided_in_this_method": false, "net_moment_μB_per_formula_unit": 1.0, "magnetisation_T": 0.095, "site_moments_μB": {"Pt": 0.28, "O2": 0.18}, "spin_polarisation_at_fermi_level_percent": -52, "whole_band_gap_of_the_insulating_spin_eV": 2.4, "with_spin_orbit": {"sizes_of_spin_moments_μB": {"Pt": 0.01, "O": 0.0}, "net_spin_moment_μB_per_formula_unit": 0.02}, "without_it_on_the_same_k_points": {"sizes_of_spin_moments_μB": {"Pt": 0.28, "O": {"from": 0.02, "to": 0.18}}, "net_spin_moment_μB_per_formula_unit": 1.0}, "list_of_orders": [{"order": "parallel spins", "energy_meV_per_magnetic_atom": 0}, {"order": "spins opposed in all of the Pt–Pt pairs at 5.03 Å", "energy_meV_per_magnetic_atom": 0.9}, {"order": "no moments", "energy_meV_per_magnetic_atom": 22}]}, "structure": {"cell": {"a": 5.517, "c": 27.826}, "sites": [["Sr", "6c", 0, 0, 0.1271], ["Sr", "6c", 0, 0, 0.2854], ["Pt", "6c", 0, 0, 0.4097], ["Al", "3a", 0, 0, 0], ["Al", "3b", 0, 0, 0.5], ["O", "18h", 0.1559, 0.8441, 0.4571], ["O", "18h", 0.1606, 0.8394, 0.0385]], "relaxed_in": "r²SCAN", "starting_structure": "a calculated one from the Alexandria database"}, "ground_state": {"method": "r²SCAN", "program": "dft", "energy_above_hull_meV_per_atom": 41}, "notes_on_the_results": {"notes": ["By their coarse meshes of k-points, the list's energies can be several meV off.", "The polarisation is averaged over about 0.1 eV, and is negative since it favours the minority spin.", "The magnetic order is undecided, since the lowest states are too close to rank with confidence. One of them has opposed spins and no net moment, and the values are for another.", "This is the lowest state found from 11 collinear starts. The list's distances and energies, per Pt, are from rougher runs with fewer k-points, on the structure relaxed from parallel spins. With the full k-points, and relaxed only where that promised a gain, the best other state lies 0.4 meV per Pt higher.", "The Pt ions lie on a symmetry axis and, by a rough count from the net moment, may have their d level partly filled. Uniform strains that split it led to no clearly lower state, but no run started from a Jahn–Teller distortion that alternates from ion to ion. So r²SCAN could have missed a gap that needs such a distortion, or an order of the orbitals or charges.", "It is a half-metal, with its gap in the majority spin. The polarisation's average reaches an edge of that gap, so the polarisation isn't a half-metal's 100% in the other spin, and the crystal may only be near one.", "Its states at the Fermi level have no value with spin–orbit coupling, since the ground state and the further runs with it and without it don't all have the same net moment, which may or may not be the coupling's doing.", "The moments vanish in a run with spin–orbit coupling, so the magnetic order that is given may exist only without it."]}}